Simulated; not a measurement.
{"formula": "Rb3TiBr6", "space_group": "P2_1/c", "property": "band gap", "method": {"name": "HSE06, without phonons or spin–orbit coupling", "program": "dft", "known_error": "In our tests on 44 magnetic insulators of 3d metals, HSE06 missed the measured gap, mostly an edge of absorption, by 0.7 eV on average, and was usually too wide."}, "notes": ["The least direct gap is taken within one spin.", "Excitations within a partly filled d shell can absorb light far below this gap.", "Coordinates of k are in the reciprocal axes of the conventional cell.", "The remaining notes are on the crystal's structure and ground state.", "r²SCAN+U+rVV10 can choose the wrong magnetic order, or give one to a crystal that really has none.", "A U can give moments to a compound with one d electron that really has none, as it does the metal SrVO₃, and VO₂, whose ions really pair."], "caution": "The crystal's structure or ground state is in some doubt; see the notes after the results.", "structure": {"cell": {"a": 7.567, "b": 8.364, "c": 13.5, "beta": 123.89}, "sites": [["Rb", "2a", 0, 0, 0], ["Rb", "4e", 0.2937, 0.0875, 0.7573], ["Ti", "2d", 0.5, 0, 0.5], ["Br", "4e", 0.175, 0.0297, 0.2821], ["Br", "4e", 0.2593, 0.6575, 0.0476], ["Br", "4e", 0.4037, 0.227, 0.0564]], "relaxed_in": "r²SCAN+U+rVV10 (U = 1.4 eV on Ti)", "starting_structure": "a calculated one from the Alexandria database"}, "values": {"band_gap_eV": 2.75, "gap_type": "indirect", "valence_top_at": "zone-boundary point k = (0.5, 0.5, 0)", "conduction_bottom_at": "Γ", "least_direct_gap_eV": 2.78, "least_direct_gap_at": "zone-boundary point k = (0.5, 0.5, −0.5)", "sizes_of_the_largest_moments_within_atomic_spheres_μB": {"Ti": 0.87}}, "ground_state": {"method": "r²SCAN+U+rVV10", "program": "dft", "energy_above_hull_meV_per_atom": 18, "band_gap_eV": 1.8, "magnetic_order": "ferromagnetic", "kind_of_order_is_decided_in_this_method": false}, "notes_on_the_results": {"notes": ["Both edges belong to the majority spin.", "The remaining notes are on the crystal's structure and ground state.", "The magnetic order is undecided, since the lowest states are too close to rank with confidence. The spins lie 7.6 Å or more apart and hardly couple, so they would be paramagnetic at all but the lowest temperatures."]}, "run_times": {"this_property": ["HSE06 single point with band energies (20 atoms, 12 k-points, bands at 7 k-points, spin-polarised): 70 s on 32 vCPUs (Intel Xeon)."]}}